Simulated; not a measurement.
{"formula": "Sr3AgIn", "space_group": "Cmcm", "property": "orbital make-up of the electronic states", "method": {"name": "r²SCAN, with Löwdin's projections of the states", "program": "our DFT code", "known_error": "In our tests on 61 crystals, our DFT code and VASP agreed within 0.05 eV on a centre and 1 point on a share nine times in ten, but another choice of orbitals often changes a share by 10 to 60% of itself, and typically moves a centre by 0.1 eV, or by 0.3 for an early metal's d and 0.7 for a metal's p."}, "notes": ["Our DFT code projects the states on free atoms' orbitals, made orthogonal by Löwdin's method, and our own script averages over energy, so counts and shares are approximate.", "A shell's centre is the mean energy of the middle 80% of its filled states, over all its element's atoms, and its marks are the means around their 10% and 90% points. Its count includes its share of the bonds, so a formally empty shell has one too.", "Energies are from the Fermi level, and states are counted down to −12 eV, or −17 for In 5s and In 5p. A shell may have gaps between its marks, so its centre is a mean and needn't be a level. Weight in a distant band can pull a mark far out, and the centre too.", "Densities of states are of both spins, and are converged to about 5%, except beside narrow peaks and in dips. Those at the Fermi level are averaged over about 0.1 eV, so beside a steep edge they take in its tail.", "The rest of the states lies in shells that aren't named, such as most elements' outer s, or in no orbital, as between the atoms. Most metals' empty p shells aren't projected on, so their neighbours' counts and shares take in part of that weight.", "The empty d shell of Sr is projected on for the shares, and not for the counts.", "The d shell of Sr is wide enough to take in part of the neighbours' states, so its weight at the Fermi level can be too high.", "These states are calculated without spin–orbit coupling, which would split In 5p."], "values": {"filled_shells": {"Ag 4d": {"electrons_per_atom": 9.9, "centre_eV": -4.53, "lower_mark_eV": -4.6, "upper_mark_eV": -4.4}, "In 5s": {"electrons_per_atom": 1.7, "centre_eV": -5.12, "lower_mark_eV": -5.7, "upper_mark_eV": -2.7}, "In 5p": {"electrons_per_atom": 3.4, "centre_eV": -0.93, "lower_mark_eV": -2.7, "upper_mark_eV": -0.2}}, "states_at_the_fermi_level_per_eV_per_atom": 0.75, "mean_states_per_eV_per_atom_in_ranges_from_the_fermi_level": {"−1.5 to 0 eV": 0.67, "−0.3 to 0 eV": 0.75, "0 to 0.3 eV": 0.75, "0 to 1.5 eV": 0.67}, "shares_at_the_fermi_level_percent": {"Sr 4d": 53, "In 5p": 29, "Ag 4d": 2, "the rest": 16}, "states_at_the_fermi_level_per_eV_per_atom_of_its_element": {"Sr 4d": 0.66, "Ag 4d": 0.058, "In 5s": 0.016, "In 5p": 1.1}}, "structure": {"cell": {"a": 5.708, "b": 22.424, "c": 5.696}, "sites": [["Sr", "4c", 0, 0.0757, 0.25], ["Sr", "4c", 0, 0.2491, 0.25], ["Sr", "4c", 0, 0.4218, 0.25], ["Ag", "4c", 0, 0.6611, 0.25], ["In", "4c", 0, 0.8411, 0.25]], "relaxed_in": "r²SCAN", "starting_structure": "a calculated one from the Alexandria database"}, "ground_state": {"method": "r²SCAN", "program": "our DFT code", "energy_above_hull_meV_per_atom": 63, "magnetic_order": "none"}, "notes_on_the_results": {"notes": ["Within 1.5 eV of the Fermi level the density of states, per eV and atom and averaged over about 0.1 eV, is highest (1.05) at +1.45 eV. Within 1.5 eV of the Fermi level it is lowest (0.37) at the lower end of that range."]}, "run_times": {"this_property": ["Our DFT code, r²SCAN single point with density of states, 2 runs (10 atoms, 294 k-points, 12×12×12 k-mesh for the density of states): 62 to 63 s each on 16 vCPUs (AMD EPYC).", "Of these, the runs added for the analysis of the shells (methods run: r²SCAN) used 17 vCPU-minutes.", "Of these, the runs added for the analysis of the Fermi level (methods run: r²SCAN) used 17 vCPU-minutes.", "A calculation may also rest on runs that weren't added for it."]}}